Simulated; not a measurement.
{"material": "amorphous Si₅₆Al₄₄ oxynitride with 9% N", "nominal_atomic_percent": {"Al": 16.28, "N": 5.67, "O": 57.34, "Si": 20.72}, "how_its_cells_were_made": "The learned potential PET-MAD-S 1.6 cooled 6 melts of about 100 atoms (starting temperature 3800 to 4400 K) at 84 to 96 K/ps, with its pressure corrected to DFT's, to 45% of their starting temperature, and then to 300 K in a few ps. VASP, in r²SCAN+rVV10 without spin, then relaxed each glass's atoms and volume at 0 K. Springs kept the hot anions from pairing. So fast a quench leaves more disorder than a real glass has, and the composition may really crystallise or unmix.", "cells": 6, "density": {"method": "The volume that VASP's r²SCAN+rVV10 gave after the learned potential's quench.", "known_error": "It was 4% from the measured density (root mean square) in 45 oxide glasses and dense films.", "g_per_cm3": 2.65}, "thermal_conductivity": {"method": "Calculated by the harmonic theory of Allen and Feldman, in r²SCAN+rVV10 without spin, by our plane-wave PAW DFT code. That relaxed each cell's atoms again at its volume, to 0.003 eV/Å, and found its force constants by perturbation theory, at 500 eV and Γ. They were interpolated to 4×4×4 wavevectors, with the long-ranged forces of the Born charges. A mode's diffusivity sums its couplings to the others by the heat flux, and we gave that sum's delta function a Gaussian's standard deviation of 1.5 to 1.6 meV, which is four spacings of the lower half of the modes. The modes have Bose–Einstein statistics, and the structure is frozen at every temperature. Anharmonicity, the long free paths of sound waves, any electrons' heat and a film's interfaces are left out.", "known_error": "It usually reads low, and it failed its check on films. For about 55 bulk oxide glasses at room temperature, it gave a median 0.8 of the measured value, and 0.65 to 1.1 for eight in ten. About a quarter of those were measured as diffusivities, which we multiplied by our own heat capacities. For 19 oxide and nitride films the median was 0.8 too, but that range was 0.5 to 1.6, and it predicted the changes between one laboratory's films no better than assuming none. In–Zn and In–Ga–Zn oxides read 0.45 to 0.75, and no oxide of Hf or Zr could be checked. Other temperatures are nearly unchecked, and the cold values can be much lower still, as Si₃N₄'s was at 100 K.", "numerical_tests": "In tests on three to fourteen oxide cells each, other k-points, a higher cutoff or HSE06 moved the value at 300 K by under 2%. Twice the atoms moved Al₂O₃'s by 2%, and SiO₂'s by −1 ± 8%. VASP's force constants, with our own sum, agreed within 3% in two cells.", "at_300_k_w_per_m_k": 1.05, "its_standard_error_over_the_cells": 0.02, "by_cell_at_300_k_w_per_m_k": {"1": 1.06, "2": 1.06, "3": 1.0, "4": 1.07, "5": 0.958, "6": 1.13}, "thermal_diffusivity_at_300_k_mm2_per_s": 0.525, "by_temperature_w_per_m_k": {"100 K": 0.46, "150 K": 0.682, "200 K": 0.842, "250 K": 0.96, "300 K": 1.05, "400 K": 1.16, "500 K": 1.23, "600 K": 1.28}}, "minimum_thermal_conductivity": {"method": "Cahill and Pohl's formula, for comparison, with the speeds of sound from Voigt's averages of VASP's r²SCAN+rVV10 elastic constants. For those a learned potential proposed how the ions follow a strain.", "known_error": "For about 75 oxides and nitrides, the value at 300 K was a median 1.0 times the measured one, and 0.7 to 1.6 for eight in ten. Such cells' Young's moduli average about a fifth under the measured ones, so the speeds are probably a tenth low.", "longitudinal_and_transverse_speeds_km_per_s": [6.82, 3.93], "at_300_k_w_per_m_k": 1.2, "at_high_temperature_w_per_m_k": 1.5}, "thermodynamics": {"method": "Our harmonic sums over the same r²SCAN+rVV10 modes of our DFT code, at constant volume.", "known_error": "They weren't checked against measurements. They leave out anharmonicity, expansion, the glass transition and the configurational entropy.", "heat_capacity_j_per_g_k": {"100 K": 0.244, "150 K": 0.405, "200 K": 0.543, "250 K": 0.659, "300 K": 0.754, "400 K": 0.895, "500 K": 0.987, "600 K": 1.05}, "vibrational_entropy_at_300_k_j_per_k_and_mole_of_atoms": 13.5, "zero_point_energy_mev_per_atom": 99.6}, "vibrations": {"method": "Our sums over the same harmonic r²SCAN+rVV10 modes and Allen–Feldman diffusivities of our DFT code, with the cells pooled. A participation ratio is 1 where all atoms share a mode's energy equally.", "known_error": "They weren't checked against measurements. In four cells of various glasses, VASP's wavenumbers agreed within about 5 cm⁻¹ (root mean square). So small a cell describes the lowest band poorly, and overstates a localised mode's participation ratio.", "columns": ["per cent of the modes", "their mean diffusivity in mm²/s", "per cent of the conductivity at 300 K", "their mean participation ratio at Γ", "per cent of the infrared intensity at Γ, by the Born charges of every cell"], "by_wavenumber_per_cm": {"0 to 100": [3.7, 1.029, 11.9, 0.44, 0.2], "100 to 200": [11.5, 0.729, 25.1, 0.48, 1.0], "200 to 300": [13.4, 0.618, 22.9, 0.46, 2.7], "300 to 400": [13.7, 0.506, 17.3, 0.48, 6.2], "400 to 500": [11.2, 0.381, 9.3, 0.46, 9.3], "500 to 600": [8.2, 0.347, 5.2, 0.39, 6.6], "600 to 700": [7.5, 0.317, 3.5, 0.34, 8.2], "700 to 800": [7.8, 0.241, 2.2, 0.29, 11.0], "800 to 900": [5.6, 0.185, 1.0, 0.17, 12.6], "900 to 1000": [4.4, 0.123, 0.4, 0.1, 10.1], "1000 to 1100": [6.7, 0.179, 0.6, 0.15, 18.8], "1100 to 1200": [5.0, 0.242, 0.5, 0.14, 11.2], "1200 to 1300": [1.1, 0.211, 0.1, 0.05, 2.0]}}, "dielectric_response": {"method": "Perturbation theory in r²SCAN+rVV10 by our DFT code, on a shifted 2×2×2 mesh, with the ions' part from the harmonic modes at Γ. One soft mode can dominate that part in a cell, so these are medians over every cell.", "known_error": "These weren't themselves checked against measurements. In 356 oxide cells both constants were a median 2% above those of a method in VASP, whose static constant erred by about 25% against measured oxides. That one was 1.6 to 1.8 times too high for five of nine films with much La or Zr, and only 0.4 to 0.6 of the four highest measured constants, those of Nb₂O₅, SrTa₂O₆, LaLuO₃ and a bismuth borate.", "electronic_dielectric_constant": 2.57, "static_dielectric_constant": 5.95, "mean_born_charges_e": {"Al": 2.74, "N": -2.01, "O": -1.73, "Si": 3.15}}, "run_times": ["r²SCAN+rVV10 relaxation, perturbation theory with a field and Allen–Feldman sums in our DFT code, 6 runs (100 atoms): 336 to 447 s each on 16 vCPUs (AMD EPYC)."]}